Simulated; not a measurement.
{"fragment": "IrH(PF3)4", "formula": "IrP4HF12", "covered_by": "N*, 6 in the cell, or 3.7 a nm²", "face": "Ir(111)", "about": "Part of a network of reactions for the thermal atomic layer deposition of Ir on itself. The slab was cut from the crystal at rev-vdW-DF2's lattice (a = 3.859 Å), and is 11.1 Å thick, with its lowest 67% of atoms held. In rev-vdW-DF2's tests of this slab with Cl, CO and an adatom, a finer k-mesh than the energies' moved an energy of adsorption by up to 0.02 eV (1.0%), a wider cell (where the site was the same) by 0.05 eV (2.3%), and more held layers by 0.06 eV (2.9%), where the percentages are of those energies' mean size.", "method": "Plane-wave PAW DFT in our DFT code. rev-vdW-DF2 made the structures and vibrations, from starts that learned potentials proposed, and r²SCAN+rVV10, optB88-vdW and RPBE are single points on those structures. optB88-vdW is close kin to rev-vdW-DF2, so their agreement shows little. RPBE has no dispersion, so it binds large fragments too weakly, to the slab and to each other. A star marks what is adsorbed. Energies are electronic, with no zero-point energy unless they say so. PET-MAD ran with D3 dispersion. The slab is Ir150, with its lowest 100 atoms held, in a cell of 1.61 nm² by 32.5 Å, with a dipole correction. Its k-mesh is 2×2 shifted for structures and 3×3 shifted for energies, which are extrapolated from a Gaussian smearing of 0.2 eV. Each energy had a search for lower electronic states. rev-vdW-DF2's also tested for a magnet, and the other methods have spin only where it found one. In a bond or a structure the slab's atoms are marked (s) and the layer's (l), and z is from the slab's highest atom under the layer alone. Atoms count as bonded within 1.22 times the sum of their covalent radii plus 0.1 Å, and hollows of different stacking aren't told apart. Wavenumbers are with the slab held still, so by the reduced mass the stretch of a bond to one of its atoms is too low, by up to about half where that atom is much the lighter. The layer is held still too, so the stretch of a heavy atom's bond to one of its light atoms can be several times too low. The layer's copies are spectators, and whatever the equation names is added to them. Every structure has that same count, which stay whole on the slab but are arranged anew, and its energy is taken against the layer alone, as its own search arranged it, which needn't be the lowest way. What is added can squeeze the spectators into the rest of a small cell, which can cost more than on a wide face at this coverage. Only a metal atom that is added, bare or in a complex, may bond to spectators, and not if one of its ligands is their like. Any other bond to one counts as another species, and so as another step. Whether such a layer would form, or last at a process's temperature, isn't tested here.", "the_layer_alone_in_rev-vdW-DF2": {"copies_by_their_bonds": {"N to 3 Ir": 6}}, "known_errors": ["Against 9 binding energies of H, O and small molecules on Ru, Rh and Ir, derived from measurements, the mean absolute error was 0.33 eV (29% of the mean size) in rev-vdW-DF2, 0.49 (43%) in r²SCAN+rVV10, 0.33 (29%) in optB88-vdW and 0.29 (25%) in RPBE. In rev-vdW-DF2, all of them were too strong. RPBE's error is mostly that of NH₃ and two alkanes, which it binds too weakly or not at all. In rev-vdW-DF2, 7 differences between them of over 0.2 eV (0.61 on average) were 25% off, and 100% had the right sign. So rev-vdW-DF2 missed our pass mark (0.2 eV and 25%, with differences under 50% off and 85% right in sign). Trends between faces are barely tested. No measured case had a halogen, a precursor or a large ligand, or was on Mo or a compound.", "In all 26 whole reactions that were checked against tabulated enthalpies (of metal halides, carbonyls and RuO₄), all four methods put the way from the gaseous precursor to the film too far uphill, by a mean 1.6 to 1.9 eV a molecule (47% to 57% of the mean size). Their spread doesn't show this error, and how it's shared among the steps is unknown.", "That check is of clean faces. Among spectators only two values were checked, water's binding among O on Ru and CO's barrier to burning among O on Rh (with 0.44 of a layer, against the measured 0.5), and the mean absolute error was 0.18 eV (20% of the mean size) in rev-vdW-DF2, 0.33 (37%) in r²SCAN+rVV10, 0.18 (21%) in optB88-vdW and 0.27 (30%) in RPBE. These are too few for a pass.", "A lower arrangement may exist. A fragment that is no step's reactant has seldom had such a start.", "Of 161 random states and tops on covered faces, a search twice as long from another seed found one lower by over 0.1 eV for 29 (18%), by 1.12 eV at most, and only a higher one for 25. It found one for 1 of the 2 that had none.", "In 14 random cases with no spin in the narrower cells, VASP's r²SCAN+rVV10 gave the saddles' heights over their two ends within 0.008 eV of this program's on average (1.0% of their mean size), and 0.04 eV at worst."], "search": "The learned potential PET-MAD relaxed 56 starts, and then 32 changes to the lowest. The starts brought the free molecule down onto the layer or into a hole in it, or took its poses from the clean face, so a lower form may lie behind a barrier. One more had DFT's state on the clean face, held while the spectators settled. Another learned potential relaxed the lowest again. DFT relaxed 6 of the proposed structures.", "reaction": "IrH(PF3)4(g) → IrH(PF3)4*", "its_energy_eV": {"covered": {"rev-vdW-DF2": -0.67, "r²SCAN+rVV10": -0.99, "optB88-vdW": -0.93, "RPBE": 0.54, "range": "1.53 eV, 196% of their mean size (0.32 eV without RPBE)", "signs": "differ, but only by RPBE's"}, "clean": {"rev-vdW-DF2": -0.65, "r²SCAN+rVV10": -0.96, "optB88-vdW": -0.89, "RPBE": 0.45}}, "rise_from_the_clean_face_eV": {"rev-vdW-DF2": -0.01, "r²SCAN+rVV10": -0.03, "optB88-vdW": -0.05, "RPBE": 0.08, "range": "0.13 eV, of values near zero (0.04 eV without RPBE)", "signs": "differ, but only by RPBE's"}, "in_rev-vdW-DF2": {"bonded": "no bond to the slab", "bonded_on_the_clean_face": "no bond to the slab", "bonds_to_the_slab_Å": "none, and the nearest contact is 2.63 Å", "own_bonds_Å": {"Ir1–P3": 2.23, "F2–P3": 1.58, "P3–F4": 1.58, "P3–F5": 1.58, "Ir1–P7": 2.23, "F6–P7": 1.58, "P7–F8": 1.58, "P7–F9": 1.58, "Ir1–P11": 2.25, "F10–P11": 1.57, "P11–F12": 1.57, "P11–F13": 1.57, "Ir1–P15": 2.23, "F14–P15": 1.57, "P15–F16": 1.58, "P15–F17": 1.58, "Ir1–H18": 1.66}, "bader_charge_e": -0.08, "bader_charges_e": {"Ir1": -0.21, "F2": -0.79, "P3": 2.45, "F4": -0.8, "F5": -0.8, "F6": -0.8, "P7": 2.44, "F8": -0.79, "F9": -0.8, "F10": -0.79, "P11": 2.48, "F12": -0.79, "F13": -0.79, "F14": -0.8, "P15": 2.45, "F16": -0.79, "F17": -0.8}, "work_function_eV": {"the_layer_alone": 5.92, "with_it": 5.62}, "wavenumbers_cm-1": "9 11 19 23 27 30 30 40 42 43 46 51 65 66 67 173 175 175 198 199 211 218 218 219 244 245 260 340 344 345 353 353 366 366 368 481 481 488 510 658 661 791 795 812 816 823 825 830 832 854 867 868 895 1849", "to_the_nearest_spectators_Å": ["F14–N(l) 3.24", "F5–N(l) 3.28", "F17–N(l) 3.50"], "structure_Å": "Ir1 0.00 0.00 4.23; F2 -0.92 2.97 5.30; P3 -0.53 2.15 4.01; F4 -1.76 2.55 3.10; F5 0.50 3.17 3.40; F6 2.43 -2.03 3.28; P7 2.11 -0.64 3.95; F8 3.04 -0.79 5.21; F9 3.08 0.23 3.05; F10 -1.28 0.32 7.26; P11 0.04 0.00 6.48; F12 1.00 0.99 7.22; F13 0.45 -1.32 7.23; F14 -2.99 -1.17 3.39; P15 -1.60 -1.54 4.02; F16 -2.13 -2.26 5.33; F17 -1.32 -2.82 3.15; H18 -0.03 0.01 2.57; N(l) -3.96 0.89 1.09; N(l) 2.83 3.19 1.09; N(l) -3.98 -3.84 1.11"}, "doubts": ["Some of these results are doubtful; see the notes after them."], "notes_on_the_results": {"doubts": ["In rev-vdW-DF2 1 of 6 starts of IrH(PF3)4* didn't stay as they were. The lowest of those became IrH(PF3)3* + PF3*, 1.61 eV below the given state, which may be short-lived.", "In rev-vdW-DF2 2 of 4 starts of IrH(PF3)4* on the clean face didn't stay as they were. The lowest of those became Ir(PF3)3* + PF3* + H*, 3.30 eV below the given state, which may be short-lived."]}, "run_times": ["a search for a fragment's layers with the learned potential PET-MAD (181 atoms): 3,808 s on 16 vCPUs (Intel Xeon).", "anneals by molecular dynamics, and relaxations with a learned potential, and not DFT (156 atoms): 113 s on one shared H100.", "relaxations with a learned potential, and not DFT, 2 runs (156 to 174 atoms): 1 to 2 s each on one shared H100.", "rev-vdW-DF2 relaxation of a slab in our DFT code, 10 runs (156 to 174 atoms): 243 to 1,895 s each on 16 vCPUs (AMD EPYC, Intel Xeon).", "a run of our DFT code that needed more memory, 3 runs (156 to 174 atoms): 254 to 493 s each on 16 vCPUs (AMD EPYC, Intel Xeon).", "rev-vdW-DF2 single point on a slab in our DFT code, with a search for lower electronic states, 3 runs (156 to 174 atoms): 760 to 1,382 s each on 32 vCPUs (AMD EPYC, Intel Xeon).", "a search for a fragment's poses with the learned potential PET-MAD (168 atoms): 2,019 s on 16 vCPUs (AMD EPYC).", "a search for a fragment's poses among spectators with the learned potential PET-MAD (174 atoms): 636 s on 16 vCPUs (AMD EPYC).", "a search for spectators' places around a held fragment with the learned potential PET-MAD (174 atoms): 160 s on 16 vCPUs (Intel Xeon).", "r²SCAN+rVV10 single point on a slab in our DFT code, with a search for lower electronic states, 2 runs (156 to 174 atoms): 816 to 951 s each on 16 vCPUs (AMD EPYC).", "optB88-vdW single point on a slab in our DFT code, with a search for lower electronic states, 2 runs (156 to 174 atoms): 227 to 333 s each on 16 vCPUs (AMD EPYC, Intel Xeon).", "RPBE single point on a slab in our DFT code, with a search for lower electronic states, 2 runs (156 to 174 atoms): 261 to 725 s each on 16 vCPUs (Intel Xeon).", "rev-vdW-DF2 single point on a slab in our DFT code, with a search for lower electronic states (156 atoms): 124 s on 16 vCPUs (Intel Xeon).", "rev-vdW-DF2 force constants of an adsorbate by finite differences in our DFT code, 3 runs (174 atoms): 2,598 to 4,706 s each on 16 vCPUs (AMD EPYC, Intel Xeon)."]}